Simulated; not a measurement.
{"fragment": "CH2CH2I", "formula": "C2H4I", "covered_by": "(Cp)*, 4 in the cell, or 2.3 a nm²", "abbreviations": {"Cp": "cyclopentadienyl, C5H5"}, "face": "Mo(110)", "about": "Part of a network of reactions for the thermal atomic layer deposition of Mo on itself. The slab was cut from the crystal at rev-vdW-DF2's lattice (a = 3.149 Å), and is 6.7 Å thick, with its lowest 50% of atoms held. In rev-vdW-DF2's tests of this slab with Cl, CO and an adatom, a finer k-mesh than the energies' moved an energy of adsorption by up to 0.03 eV (1.5%), a wider cell (where the site was the same) by 0.02 eV (0.8%), and more held layers by 0.02 eV (0.9%), where the percentages are of those energies' mean size. ", "method": "Plane-wave PAW DFT in our DFT code. rev-vdW-DF2 made the structures and vibrations, from starts that learned potentials proposed, and r²SCAN+rVV10, optB88-vdW and RPBE are single points on those structures. optB88-vdW is close kin to rev-vdW-DF2, so their agreement shows little. RPBE has no dispersion, so it binds large fragments too weakly, to the slab and to each other. A star marks what is adsorbed. Energies are electronic, with no zero-point energy unless they say so. PET-MAD ran with D3 dispersion. The slab is Mo100, with its lowest 50 atoms held, in a cell of 1.75 nm² by 25 Å, with a dipole correction. Its k-mesh is 2×2 shifted for structures and 3×3 for energies, which are extrapolated from a Gaussian smearing of 0.2 eV. Each energy had a search for lower electronic states. rev-vdW-DF2's also tested for a magnet, and the other methods have spin only where it found one. In a bond or a structure the slab's atoms are marked (s) and the layer's (l), and z is from the slab's highest atom under the layer alone. Atoms count as bonded within 1.22 times the sum of their covalent radii plus 0.1 Å, and hollows of different stacking aren't told apart. Wavenumbers are with the slab held still, so by the reduced mass the stretch of a bond to one of its atoms is too low, by up to about half where that atom is much the lighter. The layer is held still too, so the stretch of a heavy atom's bond to one of its light atoms can be several times too low. The layer's copies are spectators, and whatever the equation names is added to them. Every structure has that same count, which stay whole on the slab but are arranged anew, and its energy is taken against the layer alone, as its own search arranged it, which needn't be the lowest way. What is added can squeeze the spectators into the rest of a small cell, which can cost more than on a wide face at this coverage. Only a metal atom that is added, bare or in a complex, may bond to spectators, and not if one of its ligands is their like. Any other bond to one counts as another species, and so as another step. Whether such a layer would form, or last at a process's temperature, isn't tested here.", "the_layer_alone_in_rev-vdW-DF2": {"copies_by_their_bonds": {"C to 1 Mo; C to 2 Mo (×4)": 4}}, "known_errors": ["Against 9 binding energies of H, O and small molecules on Ru, Rh and Ir, derived from measurements, the mean absolute error was 0.33 eV (29% of the mean size) in rev-vdW-DF2, 0.49 (43%) in r²SCAN+rVV10, 0.33 (29%) in optB88-vdW and 0.29 (25%) in RPBE. In rev-vdW-DF2, all of them were too strong. RPBE's error is mostly that of NH₃ and two alkanes, which it binds too weakly or not at all. In rev-vdW-DF2, 7 differences between them of over 0.2 eV (0.61 on average) were 25% off, and 100% had the right sign. So rev-vdW-DF2 missed our pass mark (0.2 eV and 25%, with differences under 50% off and 85% right in sign). Trends between faces are barely tested. No measured case had a halogen, a precursor or a large ligand, or was on Mo or a compound.", "That check is of clean faces. Among spectators only two values were checked, water's binding among O on Ru and CO's barrier to burning among O on Rh (with 0.44 of a layer, against the measured 0.5), and the mean absolute error was 0.18 eV (20% of the mean size) in rev-vdW-DF2, 0.33 (37%) in r²SCAN+rVV10, 0.18 (21%) in optB88-vdW and 0.27 (30%) in RPBE. These are too few for a pass.", "A lower arrangement may exist. A fragment that is no step's reactant has seldom had such a start.", "Of 161 random states and tops on covered faces, a search twice as long from another seed found one lower by over 0.1 eV for 29 (18%), by 1.12 eV at most, and only a higher one for 25. It found one for 1 of the 2 that had none.", "In 14 random cases with no spin in the narrower cells, VASP's r²SCAN+rVV10 gave the saddles' heights over their two ends within 0.008 eV of this program's on average (1.0% of their mean size), and 0.04 eV at worst."], "search": "The learned potential PET-MAD relaxed 73 starts, and then 32 changes to the lowest. Some were set aside, as it broke up (16 starts); it bonded to a spectator (6 starts); a spectator broke up (1 start). Another learned potential relaxed the lowest again. DFT relaxed 4 of the proposed structures.", "reaction": "2 CH4(g) + HI(g) → CH2CH2I* + 2.5 H2(g)", "its_energy_eV": {"covered": {"rev-vdW-DF2": 0.7, "r²SCAN+rVV10": 0.78, "optB88-vdW": 0.64, "RPBE": 2.05, "range": "1.41 eV, 135% of their mean size (0.14 eV without RPBE)", "signs": "agree"}}, "in_rev-vdW-DF2": {"bonded": "C to 3 Mo; H to 1 Mo (×2)", "bonds_to_the_slab_Å": {"C1–Mo(s)": [2.29, 2.45, 2.52], "H2–Mo(s)": [2.13], "H3–Mo(s)": [2.06]}, "own_bonds_Å": {"C1–H2": 1.14, "C1–H3": 1.15, "C1–C4": 1.49, "C4–H5": 1.09, "C4–H6": 1.09, "C4–I7": 2.33}, "bader_charge_e": -0.72, "bader_charges_e": {"C1": -0.4, "H2": -0.04, "H3": -0.05, "C4": -0.09, "H5": 0.04, "H6": 0.04, "I7": -0.21}, "work_function_eV": {"the_layer_alone": 3.47, "with_it": 4.1}, "wavenumbers_cm-1": "10 19 77 151 197 283 287 452 637 754 988 1024 1034 1185 1249 1305 1395 2407 2483 3018 3096", "to_the_nearest_spectators_Å": ["H5–H(l) 2.00", "H3–H(l) 2.45", "H6–H(l) 2.74"], "structure_Å": "C1 0.00 0.00 1.67; H2 0.01 -1.12 1.90; H3 1.10 0.29 1.84; C4 -0.76 0.69 2.74; H5 -1.82 0.44 2.82; H6 -0.59 1.77 2.79; I7 -0.01 0.04 4.85; Mo(s) 1.47 0.75 -0.14; Mo(s) -1.24 0.80 -0.07; Mo(s) -0.27 -1.75 -0.11; H(l) -3.10 -1.10 2.75; H(l) 3.00 -1.10 2.51; H(l) -1.58 4.30 2.44"}, "notes": ["So that value says nothing of the layer's effect, and isn't given."], "doubts": ["Some of these results are doubtful; see the notes after them."], "notes_on_the_results": {"doubts": ["In rev-vdW-DF2 2 of 4 starts of CH2CH2I* didn't stay as they were. The lowest of those became C2H4* + I*, 1.81 eV below the given state, which may be short-lived."]}, "run_times": ["a search for a fragment's layers with the learned potential PET-MAD (190 atoms): 2,971 s on 16 vCPUs (AMD EPYC).", "anneals by molecular dynamics, and relaxations with a learned potential, and not DFT (140 atoms): 164 s on one shared H100.", "relaxations with a learned potential, and not DFT, 2 runs (140 to 147 atoms): 1 to 2 s each on one shared H100.", "rev-vdW-DF2 relaxation of a slab in our DFT code, 8 runs (140 to 147 atoms): 162 to 2,164 s each on 16 vCPUs (AMD EPYC, Intel Xeon).", "rev-vdW-DF2 single point on a slab in our DFT code, with a search for lower electronic states, 3 runs (140 to 147 atoms): 88 to 1,894 s each on 16 vCPUs (AMD EPYC, Intel Xeon).", "a search for a fragment's poses with the learned potential PET-MAD (107 atoms): 635 s on 16 vCPUs (AMD EPYC).", "a search for a fragment's poses among spectators with the learned potential PET-MAD (147 atoms): 428 s on 16 vCPUs (AMD EPYC).", "r²SCAN+rVV10 single point on a slab in our DFT code, with a search for lower electronic states, 2 runs (140 to 147 atoms): 330 to 331 s each on 16 vCPUs (AMD EPYC).", "optB88-vdW single point on a slab in our DFT code, with a search for lower electronic states, 2 runs (140 to 147 atoms): 108 to 170 s each on 16 vCPUs (AMD EPYC).", "RPBE single point on a slab in our DFT code, with a search for lower electronic states, 2 runs (140 to 147 atoms): 78 to 419 s each on 16 vCPUs (AMD EPYC, Intel Xeon).", "rev-vdW-DF2 force constants of an adsorbate by finite differences in our DFT code, 2 runs (147 atoms): 1,085 to 2,035 s each on 16 vCPUs (AMD EPYC, Intel Xeon)."]}